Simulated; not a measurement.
{"material": "amorphous Co₅₅B₃₀P₉Sc₆", "nominal_atomic_percent": {"B": 30.0, "Co": 55.0, "P": 9.0, "Sc": 6.0}, "how_its_cells_were_made": "The learned potential PET-OMat-S 1.0 cooled 4 melts of about 100 atoms (starting temperature 2500 to 2600 K) at 68 to 71 K/ps, with its pressure corrected to DFT's, to 45% of their starting temperature, and then to 300 K in a few ps. VASP, in r²SCAN at one k-point, with collinear spin from a ferromagnetic start, then relaxed each glass's atoms and volume at 0 K. So fast a quench leaves more disorder than a real glass has, and the composition may really crystallise or unmix.", "cell": "Number 2 of 4. One cell's values scatter about the glass's.", "atoms_in_the_cell": {"B": 30, "Co": 55, "P": 9, "Sc": 6}, "structure": {"method": "A learned potential's quench, relaxed in r²SCAN by VASP.", "cubic_cell_side_angstrom": 9.898, "positions_angstrom": {"B": [[0.92, 9.66, 3.85], [7.55, 5.41, 3.85], [3.9, 7.49, 1.35], [8.07, 2.47, 3.16], [8.35, 8.14, 8.73], [9.25, 5.87, 4.45], [3.14, 1.39, 5.06], [8.43, 7.87, 2.21], [1.1, 7.55, 9.25], [4.41, 4.23, 9.03], [4.96, 1.77, 5.78], [1.83, 6.57, 7.13], [4.79, 5.37, 6.28], [7.78, 0.9, 4.05], [9.38, 1.49, 0.81], [3.23, 7.7, 6.77], [8.55, 1.49, 9.17], [1.38, 3.1, 3.24], [4.87, 8.03, 2.92], [5.97, 9.59, 9.16], [2.15, 6.95, 3.85], [2.02, 4.47, 5.86], [1.47, 3.63, 0.13], [5.94, 8.09, 4.54], [4.73, 7.36, 9.7], [6.57, 2.1, 6.6], [9.22, 7.24, 5.55], [2.66, 9.59, 4.5], [5.94, 9.11, 7.27], [2.71, 4.7, 9.47]], "Co": [[3.17, 4.71, 7.49], [0.93, 5.4, 8.73], [1.4, 1.68, 0.8], [5.32, 5.8, 8.27], [7.69, 2.51, 1.0], [3.13, 2.23, 6.8], [9.77, 1.63, 3.73], [4.3, 8.73, 8.35], [5.58, 6.02, 4.35], [9.03, 9.35, 4.83], [8.98, 3.92, 4.19], [6.64, 2.51, 4.68], [1.34, 0.49, 5.82], [0.31, 5.41, 6.13], [6.59, 0.21, 5.62], [2.76, 3.55, 1.78], [7.47, 8.96, 0.55], [0.29, 7.71, 3.32], [2.25, 1.28, 3.29], [9.13, 9.87, 2.24], [7.36, 2.85, 8.29], [9.26, 7.16, 0.3], [9.67, 9.65, 9.63], [9.56, 3.19, 9.45], [8.93, 5.81, 2.45], [3.92, 9.75, 6.19], [5.24, 7.41, 6.37], [7.86, 5.76, 8.81], [3.14, 2.63, 9.21], [1.77, 8.77, 7.76], [0.01, 3.43, 1.91], [9.71, 7.26, 7.59], [6.84, 4.03, 2.78], [2.54, 9.09, 0.19], [3.73, 6.23, 2.92], [1.31, 5.04, 3.87], [5.21, 3.51, 7.08], [2.9, 6.83, 8.82], [2.65, 8.62, 2.61], [5.27, 1.08, 7.81], [6.91, 9.08, 3.05], [5.09, 2.24, 1.5], [7.66, 0.16, 8.05], [6.21, 4.33, 0.26], [1.34, 7.91, 5.49], [1.2, 3.39, 7.47], [6.46, 7.74, 8.62], [3.07, 6.08, 5.5], [1.42, 2.8, 5.14], [3.85, 8.03, 4.57], [7.65, 8.1, 6.53], [7.8, 7.26, 4.18], [4.97, 9.18, 1.12], [0.94, 1.25, 8.26], [4.13, 5.63, 0.58]], "P": [[9.1, 4.35, 7.67], [5.44, 2.51, 9.32], [4.83, 4.42, 2.17], [6.69, 0.73, 1.6], [3.32, 0.9, 1.46], [3.03, 0.57, 8.32], [9.61, 9.42, 7.04], [8.36, 4.72, 0.76], [0.77, 8.56, 1.33]], "Sc": [[3.95, 3.69, 4.52], [1.59, 6.01, 1.37], [7.22, 5.18, 6.2], [8.96, 2.02, 6.21], [6.46, 6.66, 1.55], [4.89, 0.54, 3.64]]}}, "density": {"method": "The volume that VASP's r²SCAN gave after the learned potential's quench.", "known_error": "Against 31 measured amorphous metals it was 3% high on average, and its root-mean-square error in a change was 9%.", "g_per_cm3": 7.05}}